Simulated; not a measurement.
{"formula": "La3Mg3Co2", "space_group": "C2/m", "property": "plasma frequency and Fermi velocity", "method": {"name": "r²SCAN", "program": "The DFT code and BoltzTraP2 26.3.1", "known_error": "In our tests on 28 metals, its plasma frequencies missed the measured ones by 13% in the median and were mostly too high, most of all in the magnets Fe and FeSn, at 1.7 and 2.6 times the measured."}, "notes": ["BoltzTraP2 interpolated the bands from 2871 irreducible k-points. The sums over the Fermi surface are at 300 K, without spin–orbit coupling. The plasma frequency is Drude's, unscreened. All electrons are taken to have one mean free path λ, which isn't calculated. Correlations that make electrons heavier are left out.", "These are the figures of the magnetic order that is given, and can change much with that order.", "The remaining notes are on the crystal's structure and ground state.", "r²SCAN puts the magnetic metals Cr, Fe and Co too low in energy beside many of their compounds, so one that has been made can seem unstable, most of all where that element is among its competing phases.", "r²SCAN can give a metal moments that are too large, or that the real one lacks, and can choose the wrong order."], "values": {"plasma_frequency_eV": 2.02, "rms_fermi_velocity_1e5_m_per_s": 2.43, "resistivity_times_mean_free_path_1e-16_ohm_m2": 32.1, "lowest_plasma_frequency_eV": 1.54, "highest_plasma_frequency_eV": 2.37, "resistivity_times_mean_free_path_along_best_axis_1e-16_ohm_m2": 25.1, "resistivity_times_mean_free_path_along_worst_axis_1e-16_ohm_m2": 46.1}, "structure": {"cell": {"a": 17.721, "b": 4.529, "c": 5.176, "beta": 100.95}, "sites": [["La", "2a", 0, 0, 0], ["La", "4i", 0.1698, 0, 0.5989], ["Mg", "2d", 0, 0.5, 0.5], ["Mg", "4i", 0.3614, 0, 0.9352], ["Co", "4i", 0.2212, 0, 0.0485]], "relaxed_in": "r²SCAN", "starting_structure": "a calculated one from the Alexandria database"}, "ground_state": {"method": "r²SCAN", "program": "dft", "energy_above_hull_meV_per_atom": 100, "magnetic_order": "antiferromagnetic"}, "notes_on_the_results": {"notes": ["The plasma frequency is 2.37 eV along b, 2.06 at 9° from c and 1.54 at 9° from the normal to the bc plane, with a root mean square of 2.02. On their own k-mesh, these sums have 0.67 states per eV and atom at the Fermi level.", "The resistivity times λ is 25.1 × 10⁻¹⁶ Ω m² along b, 31.4 at 10° from c and 46.1 at 10° from the normal to the bc plane, with a harmonic mean of 32.1."]}, "run_times": {"this_property": ["r²SCAN single point with band energies, 15 runs (16 atoms, 288 k-points, spin-polarised): from 59 s (bands at 58 k-points) to 2.1 min (bands at 508 k-points) on 16 vCPUs (AMD EPYC), summing to 27 min.", "BoltzTraP2, band interpolation and Boltzmann transport, 5 runs (16 atoms, 18 bands): from 3 s (144 irreducible k-points) to 39 s (2,871 irreducible k-points) on 4 vCPUs, summing to 57 s.", "Together these used 7.2 vCPU-hours."]}}